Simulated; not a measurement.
{"formula": "C15H12N2OS", "space_group": "P-1", "property": "band gap", "method": {"name": "HSE06, without phonons or spin–orbit coupling, but for the values that name the coupling", "program": "dft", "known_error": ""}, "notes": ["Coordinates of k are in the reciprocal axes of the conventional cell."], "values": {"band_gap_eV": 2.35, "gap_type": "indirect", "valence_top_at": "zone-boundary point k = (0.5, 0.5, 0)", "conduction_bottom_at": "zone-boundary point k = (0, 0.5, −0.5)", "least_direct_gap_eV": 2.74, "least_direct_gap_at": "Γ", "band_gap_with_spin_orbit_eV": 2.35}, "structure": {"cell": {"a": 3.927, "b": 10.806, "c": 14.221, "alpha": 89.96, "beta": 86.5, "gamma": 81.23}, "sites": [["C", "2i", 0.0197, 0.2789, 0.3592], ["C", "2i", 0.0428, 0.8464, 0.6264], ["C", "2i", 0.089, 0.0604, 0.3054], ["C", "2i", 0.1154, 0.6311, 0.571], ["C", "2i", 0.1296, 0.1326, 0.945], ["C", "2i", 0.2398, 0.2361, 0.8875], ["C", "2i", 0.2151, 0.3076, 0.2753], ["C", "2i", 0.2337, 0.8766, 0.5447], ["C", "2i", 0.2705, 0.088, 0.2251], ["C", "2i", 0.2985, 0.2422, 0.7918], ["C", "2i", 0.2956, 0.6639, 0.4911], ["C", "2i", 0.2998, 0.4299, 0.2598], ["C", "2i", 0.334, 0.2114, 0.209], ["C", "2i", 0.3556, 0.7875, 0.4771], ["C", "2i", 0.4268, 0.4272, 0.8246], ["H", "2i", 0.0451, 0.9649, 0.3187], ["H", "2i", 0.078, 0.5344, 0.5795], ["H", "2i", 0.0801, 0.0575, 0.8989], ["H", "2i", 0.104, 0.8361, 0.0104], ["H", "2i", 0.2176, 0.5033, 0.3123], ["H", "2i", 0.2616, 0.1679, 0.7441], ["H", "2i", 0.3286, 0.0943, 0.9922], ["H", "2i", 0.2791, 0.9726, 0.5366], ["H", "2i", 0.3721, 0.0168, 0.1729], ["H", "2i", 0.3965, 0.5937, 0.438], ["H", "2i", 0.4593, 0.6754, 0.8688], ["H", "2i", 0.5034, 0.8103, 0.4143], ["O", "2i", 0.4862, 0.7676, 0.8703], ["N", "2i", 0.402, 0.3485, 0.7561], ["N", "2i", 0.4757, 0.4567, 0.1835], ["S", "2i", 0.3157, 0.3746, 0.9363]], "relaxed_in": "r²SCAN+rVV10", "starting_structure": "a measured one from the Crystallography Open Database"}, "ground_state": {"method": "r²SCAN+rVV10", "program": "dft", "energy_above_hull_meV_per_atom": 209, "band_gap_eV": 1.78, "magnetic_order": "none"}, "notes_on_the_results": {"notes": ["Spin–orbit coupling doesn't change the gap in r²SCAN on this structure, and so is taken not to change HSE06's.", "The remaining notes are on the crystal's structure and ground state.", "Its volume ends 7% smaller than in the measured structure from which it began. The calculation leaves out thermal and zero-point expansion."]}, "run_times": {"this_property": ["HSE06 single point with band energies (62 atoms, 20 k-points, bands at 5 k-points): 56 s on 32 vCPUs (Intel Xeon).", "r²SCAN single point, 2 runs (62 atoms): 8 s (20 k-points) and 28 s (80 k-points) on 16 vCPUs (Intel Xeon).", "r²SCAN single point with band energies, 3 runs (62 atoms, 20 k-points): from 15 s (bands at 15 k-points) to 31 s (bands at 71 k-points) on 16 vCPUs (Intel Xeon), summing to 69 s.", "r²SCAN+SOC single point with band energies (62 atoms, 20 k-points, with a search for the band edges over many further k-points): 38 s on 16 vCPUs (Intel Xeon).", "Together these used 68 vCPU-minutes.", "Of these, the runs added for a study of the band edges with spin–orbit coupling (methods run: r²SCAN, r²SCAN+SOC) used 38 vCPU-minutes.", "A calculation may also rest on runs that weren't added for it."]}}